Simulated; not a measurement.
{"film": "amorphous In–Ga–Zn oxide (In:Ga:Zn = 1:3:6)", "defect": "one added H", "method": "Plane-wave PAW DFT in VASP 6.6.1, with the potentials In_d, Ga_d_GW, Zn, O and H, at 450 eV, in a periodic amorphous cell of about 72 metal atoms, made self-consistent at the one k-point (¼, ¼, ¼). Each run begins with a rough one in PBEsol, which in a charged cell gives a BRMIX warning, as it starts from neutral atoms. Every run is a single point at a structure that r²SCAN relaxed in our DFT code, in a cell that a learned potential had quenched. A defect's structure is a minimum from a search about one site. It needn't be the lowest there, nor its charge the stable one. The cell has one defect for about 100 O, and a uniform background cancels any charge. Its O are matched to the perfect film's by the least movement, which also names any vacant site, and a distance from the defect is from the nearest of that site and its H. The O K edge is the absorption of X-rays by one O's 1s electron, in the dipole approximation, as the mean of three polarisations. The cell is made self-consistent, without spin, with a whole 1s electron or half of one taken from that O and from the cell, in the meta-GGA r²SCAN or LAK. With that density held, the empty levels are found at four special k-points. A line's energy is its level, plus the cost in total energy of the whole hole in the same functional, plus one constant for each method, which puts crystalline ZnO's highest peak at 537.6 eV, the median of seven published spectra, which span 1.1 eV. Lines are Gaussians, 1 eV wide at half height, and there are no vibrations or excitations of a second electron. Everything is for 528 to 548 eV. The edge is where the cross-section first reaches 0.25 Mb, the mean energy is weighted by it, and a peak is a maximum that stands out by 3% of the highest. An initial-state shift is the depth of r²SCAN's 1s level with no hole, less the mean in the perfect cell. For that, the levels of the half of the atoms that lie furthest from the defect are aligned with the perfect cell's. The O is the hydroxyl's, or at a vacancy the one within 4 Å whose level the vacancy changes most, up or down. It's compared with the O at the same site of the perfect film. A film's spectrum would be the mean over all its O. The initial-state shifts aren't corrected for the charged defect's periodic images or background. In, Ga and Zn count as bonded to O within 2.65, 2.35 and 2.5 Å, and to H within 2.45, 2.2 and 2.25, and H to O within 1.3.", "film's_making": "The film is modelled by 8 cubic, periodic and stoichiometric cells of 154 atoms, with no surface and no hydrogen of their own. A learned potential cooled each from a melt, at 10 K/ps from 1,900 to 700 K, at no pressure. r²SCAN relaxed the cells to zero pressure, though a cube keeps a shear stress of about 1 GPa, and aged them: it put a vacancy (neutral, and +2) or a proton at each O, or a hydride beside each metal atom, relaxed, undid that and relaxed again, and kept any form that was over 0.04 eV lower with no O–O or metal–metal bond. A wider search can still find lower ones. A sputtered or ALD film isn't made so, and its structure may differ.", "known_errors": "At three sites in r²SCAN with a whole hole, a 3×3×3 mesh in place of the four k-points changed the cross-section by 1% on average, and moved the edge and peaks by at most 0.1 eV, though a faint peak can come or go. No larger cell was tried, and no second code has repeated a spectrum.", "lab_check": "Six measured peaks of crystalline β-Ga₂O₃, In₂O₃ and Mg(OH)₂ were compared with our nearest ones. On the scale that we had fixed beforehand, from the highest peaks of ZnO and MgO, r²SCAN's with a whole hole were 1.0 eV off on average, or 30% of the peaks' spacing, which misses our bar of 15%. That matched different peaks of MgO, so after seeing the spectra we set the scale here on ZnO alone. On it the miss is 0.5 eV (15%) with a whole hole in either functional, which is no fresh test. Half a hole does as well on the oxides, but gives no separate first peak in the hydroxide. The heights weren't checked, and we found no measured spectrum of a film like these or of a defect.", "series": "O K edges: added H atoms in amorphous In–Ga–Zn oxide (In:Ga:Zn = 1:3:6)", "cell": {"name": "cell 6, site 96", "atoms_with_no_defect": "In7 Ga21 Zn42 O84", "side_Å": 12.43, "film's_density_g/cm³": 5.44}, "charge": "+1", "hydrogen_is": "a hydroxyl", "atoms_within_4_Å_of_the_defect_or_described_below,_by_their_numbers_in_this_cell,_xyz_in_Å": "H 154: 0.00 0.00 0.00; O 93: -0.97 -0.22 -0.05; O 149: 1.50 0.94 -0.06; Zn 51: -1.64 1.54 -0.63; Zn 40: 1.60 0.03 -1.83; Zn 30: -1.64 0.15 1.88; O 102: 0.97 -1.89 -1.40; Zn 49: 0.77 2.29 1.07; In 1: -1.05 -2.36 -0.98; O 115: -0.23 1.38 2.61; In 4: 1.79 -2.33 0.55; O 94: 2.14 -0.50 2.11; O 148: 0.32 0.83 -3.00; O 74: -0.64 3.09 0.03; O 96: -0.24 -3.03 0.96; Ga 22: 3.20 0.55 0.61; O 72: -2.74 1.60 1.07; Ga 26: 1.15 0.33 3.43; O 144: 3.49 -1.18 -0.05; O 146: -2.42 -1.38 2.68; O 107: -3.16 -2.22 -0.68; Ga 11: -1.42 1.12 -3.48; O 118: -2.31 2.29 -2.30", "about_this_form": ["The film doesn't go back once this defect is undone, so its changes include a lasting rearrangement."], "O": "atom 93", "is": "a hydroxyl's O", "neighbours_(and_how_many_O_each_metal_has)": "Zn at 1.97 Å (4 O), Zn at 2.07 Å (4 O), In at 2.34 Å (6 O); H at 0.993 Å", "from_the_defect_Å": 0.99, "in_the_perfect_film": "Zn at 1.97 Å (4 O), Zn at 1.97 Å (4 O), In at 2.20 Å (6 O), In at 2.37 Å (6 O)", "moved_from_there_Å": 0.6, "initial-state_shift_in_r²SCAN_eV": 0.8, "of_which_the_change_from_the_perfect_film_eV": 0.59, "absorption_in_the_perfect_film": {"cross-section_in_Mb_at_every_0.5_eV_from_528_eV": {"r²SCAN, whole hole": "0.00 0.00 0.00 0.00 0.00 0.00 0.03 0.10 0.28 0.58 1.02 1.30 1.16 1.00 0.95 0.81 0.63 0.56 0.69 0.79 0.73 0.63 0.53 0.45 0.41 0.43 0.43 0.40 0.39 0.36 0.34 0.32 0.33 0.34 0.32 0.32 0.32 0.32 0.34 0.34 0.32", "r²SCAN, half a hole": "0.00 0.00 0.00 0.00 0.00 0.03 0.08 0.18 0.31 0.56 0.94 1.20 1.18 1.15 1.12 0.95 0.76 0.79 0.95 0.99 0.94 0.81 0.68 0.60 0.58 0.57 0.51 0.51 0.48 0.44 0.40 0.40 0.41 0.38 0.38 0.37 0.36 0.38 0.38 0.35 0.32", "LAK, whole hole": "0.00 0.00 0.00 0.00 0.00 0.01 0.03 0.12 0.31 0.62 1.05 1.30 1.16 1.01 0.92 0.75 0.58 0.53 0.66 0.74 0.68 0.60 0.51 0.44 0.40 0.42 0.43 0.39 0.39 0.36 0.33 0.31 0.32 0.34 0.32 0.31 0.31 0.32 0.33 0.33 0.31"}, "peaks_in_eV_(and_Mb)": {"r²SCAN, whole hole": "533.5 (1.31), 537.5 (0.79)", "r²SCAN, half a hole": "533.6 (1.21), 537.4 (0.99)", "LAK, whole hole": "533.5 (1.30), 537.4 (0.74)"}, "edge_eV": {"r²SCAN, whole hole": 531.94, "r²SCAN, half a hole": 531.79, "LAK, whole hole": 531.87}, "mean_energy_eV": {"r²SCAN, whole hole": 538.11, "r²SCAN, half a hole": 538.25, "LAK, whole hole": 538.06}}, "absorption_with_the_defect": {"cross-section_in_Mb_at_every_0.5_eV_from_528_eV": {"r²SCAN, whole hole": "0.00 0.00 0.00 0.00 0.00 0.00 0.00 0.00 0.00 0.02 0.09 0.22 0.40 0.66 0.90 0.98 1.00 1.01 0.99 1.03 1.09 1.19 1.24 1.08 0.88 0.72 0.58 0.51 0.46 0.44 0.41 0.41 0.45 0.45 0.40 0.35 0.35 0.39 0.41 0.38 0.36", "r²SCAN, half a hole": "0.00 0.00 0.00 0.00 0.00 0.00 0.00 0.00 0.02 0.06 0.13 0.21 0.35 0.54 0.69 0.81 0.90 0.87 0.84 0.87 0.89 0.93 1.09 1.27 1.34 1.23 1.07 0.86 0.72 0.60 0.55 0.60 0.63 0.57 0.46 0.44 0.48 0.51 0.48 0.44 0.43", "LAK, whole hole": "0.00 0.00 0.00 0.00 0.00 0.00 0.00 0.00 0.00 0.02 0.09 0.22 0.39 0.63 0.90 0.99 1.00 1.00 0.99 1.01 1.06 1.16 1.21 1.05 0.85 0.72 0.58 0.50 0.45 0.43 0.41 0.40 0.44 0.45 0.40 0.35 0.34 0.38 0.40 0.38 0.35"}, "peaks_in_eV_(and_Mb)": {"r²SCAN, whole hole": "538.9 (1.24), 544.2 (0.46), 546.9 (0.41)", "r²SCAN, half a hole": "536.1 (0.90), 539.9 (1.34), 543.9 (0.63), 546.5 (0.51)", "LAK, whole hole": "538.9 (1.22), 544.3 (0.46), 546.9 (0.40)"}, "edge_eV": {"r²SCAN, whole hole": 533.6, "r²SCAN, half a hole": 533.66, "LAK, whole hole": 533.61}, "mean_energy_eV": {"r²SCAN, whole hole": 539.5, "r²SCAN, half a hole": 540.13, "LAK, whole hole": 539.49}}, "change_from_the_perfect_film_eV": {"edge": {"r²SCAN, whole hole": 1.66, "r²SCAN, half a hole": 1.87, "LAK, whole hole": 1.74}, "mean energy": {"r²SCAN, whole hole": 1.38, "r²SCAN, half a hole": 1.88, "LAK, whole hole": 1.43}}, "run_times": ["r²SCAN ground state, with core levels and field gradients, in VASP, 2 runs (154 to 155 atoms): 362 to 434 s each on 16 vCPUs (Intel Xeon).", "r²SCAN single point with a core hole, and its absorption at that density, in VASP, 2 runs (154 to 155 atoms): 1,513 to 1,818 s each on 16 vCPUs (AMD EPYC).", "r²SCAN single point with half a core hole, and its absorption at that density, in VASP, 2 runs (154 to 155 atoms): 1,547 to 3,162 s each on 16 vCPUs (AMD EPYC).", "LAK single point with a core hole, and its absorption at that density, in VASP, 2 runs (154 to 155 atoms): 972 to 1,418 s each on 16 vCPUs (AMD EPYC).", "LAK ground state, with core levels and field gradients, in VASP, 2 runs (154 to 155 atoms): 537 to 616 s each on 16 vCPUs (AMD EPYC, Intel Xeon)."]}